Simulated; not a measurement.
{"fragment": "SiH3N(C(CH3)(NCH3))(CH3)", "formula": "SiC4H12N2", "face": "Rh(111)", "about": "Part of a network of reactions for the thermal atomic layer deposition of Rh on itself. The slab was cut from the crystal at rev-vdW-DF2's lattice (a = 3.811 Å), and is 6.6 Å thick, with its lowest 50% of atoms held. In rev-vdW-DF2's tests of this slab with Cl, CO and an adatom, a finer k-mesh than the energies' moved an energy of adsorption by up to 0.01 eV (0.6%), a wider cell (where the site was the same) by 0.04 eV (2.1%), and more held layers by 0.06 eV (3.0%), where the percentages are of those energies' mean size. The clean slab has no moment in rev-vdW-DF2, but r²SCAN+rVV10 has a magnetic state that is 3 meV an atom lower, which isn't used.", "method": "Plane-wave PAW DFT. rev-vdW-DF2 made the structures and vibrations, from starts that learned potentials proposed, and r²SCAN+rVV10, optB88-vdW and RPBE are single points on those structures. optB88-vdW is close kin to rev-vdW-DF2, so their agreement shows little, and RPBE has no dispersion, so it binds large fragments too weakly. A star marks what is adsorbed. Each fragment is alone in its cell on a clean face, where a film that grows is crowded and rough. Energies are electronic, with no zero-point energy unless they say so. The slab is Rh64, with its lowest 32 atoms held, in a cell of 1.01 nm² by 27.5 Å, with a dipole correction. Its k-mesh is 2×2 shifted for structures and 3×3 shifted for energies, which are extrapolated from a Gaussian smearing of 0.2 eV. Each energy had a search for lower electronic states. rev-vdW-DF2's also tested for a magnet, and the other methods have spin only where it found one. Free molecules and solids were relaxed in rev-vdW-DF2 too, in cells and meshes of their own, and each method has one cutoff for them and the slab. Atoms count as bonded within 1.22 times the sum of their covalent radii plus 0.1 Å, and hollows of different stacking aren't told apart. Wavenumbers are with the slab held still, so by the reduced mass the stretch of a bond to one of its atoms is too low, by up to about half where that atom is much the lighter.", "search": "The learned potential PET-MAD relaxed 112 starts, which were made by bringing the free molecule down onto the face, so a form that lies behind a barrier isn't among them. It then tried 96 changes to the lowest. Another learned potential relaxed 144 more starts. DFT relaxed 4 of the proposed structures.", "known_errors": ["Against 9 binding energies of H, O and small molecules on Ru, Rh and Ir, derived from measurements, the mean absolute error was 0.33 eV (29% of the mean size) in rev-vdW-DF2, 0.49 (43%) in r²SCAN+rVV10, 0.33 (29%) in optB88-vdW and 0.29 (25%) in RPBE. In rev-vdW-DF2, all of them were too strong. RPBE's error is mostly that of NH₃ and two alkanes, which it binds too weakly or not at all. In rev-vdW-DF2, 7 differences between them of over 0.2 eV (0.61 on average) were 25% off, and 100% had the right sign. So rev-vdW-DF2 missed our pass mark (0.2 eV and 25%, with differences under 50% off and 85% right in sign). Trends between faces are barely tested. No measured case had a halogen, a precursor or a large ligand, or was on Mo or a compound.", "A random 75 early fragments were searched again, about three times as hard and from another seed. In rev-vdW-DF2 that found a state over 0.1 eV lower (3% of a mean formation energy) in 6 of them, by at most 0.8 eV. The larger ones among them had had about 50 to 65 starts on PET-MAD, where later ones have 112."], "first_starts_that_became_something_else_on_PET-MAD": {"SiHN(C(CH3)(NCH3))(CH3)* + 2 H*": 66, "[CH3][N]1[Si]2[N]([CH3])[C]12[CH3]* + 3 H*": 15, "[CH3][N]1[SiH]2[N]([CH3])[C]12[CH3]* + 2 H*": 14, "cyclo[C(CH3)N(CH3)SiH3N(CH3)]*": 7, "others": 1}, "outcome": "No minimum was found in which it stays whole. In rev-vdW-DF2 the lowest of its starts relaxed to SiHN(C(CH3)(NCH3))(CH3)* + 2 H*.", "run_times": ["a search for a fragment's poses with the learned potential PET-MAD (83 atoms): 1,160 s on 16 vCPUs (AMD EPYC).", "relaxations with a learned potential, and not DFT (83 atoms): 35 s on one shared H100.", "rev-vdW-DF2 relaxation of a slab, 5 runs (64 to 83 atoms): 27 to 1,502 s each on 16 vCPUs (AMD EPYC, Intel Xeon).", "rev-vdW-DF2 single point on a slab, with a search for lower electronic states, 2 runs (64 atoms): 22 to 284 s each on 16 vCPUs (AMD EPYC).", "r²SCAN+rVV10 single point on a slab, with a search for lower electronic states (64 atoms): 122 s on 16 vCPUs (AMD EPYC).", "optB88-vdW single point on a slab, with a search for lower electronic states (64 atoms): 34 s on 16 vCPUs (AMD EPYC).", "RPBE single point on a slab, with a search for lower electronic states (64 atoms): 29 s on 16 vCPUs (AMD EPYC)."]}